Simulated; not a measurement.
{"material": "amorphous Sb₂₅As₁₄Se₆₁", "nominal_atomic_percent": {"As": 14.0, "Sb": 25.0, "Se": 61.0}, "how_its_cells_were_made": "A learned potential (a NEP) cooled 6 melts of about 100 atoms (starting temperature 1200 K) at 0.7 K/ps, under 0.3 GPa, and another, PET-MAD, annealed them. VASP, in r²SCAN+rVV10 without spin, then relaxed each glass's atoms and volume at 0 K. The melts were cooled under a load, which was chosen to bring six trial glasses near their measured densities. So fast a quench leaves more disorder than a real glass has, and the composition may really crystallise or unmix.", "cell": "Number 3 of 6. One cell's values scatter about the glass's.", "atoms_in_the_cell": {"As": 14, "Sb": 24, "Se": 60}, "structure": {"method": "A learned potential's quench, last relaxed in r²SCAN+rVV10 by our DFT code.", "cubic_cell_side_angstrom": 14.255, "positions_angstrom": {"As": [[9.75, 11.77, 9.48], [7.16, 13.76, 3.22], [13.15, 3.07, 4.92], [8.24, 5.87, 8.37], [4.38, 3.33, 0.92], [7.05, 2.58, 7.64], [1.44, 4.4, 7.46], [4.22, 12.08, 5.26], [12.88, 1.63, 9.78], [10.79, 6.8, 4.46], [4.57, 5.82, 7.87], [8.55, 3.91, 4.36], [7.78, 12.43, 14.01], [10.49, 11.46, 1.53]], "Sb": [[13.88, 11.35, 2.68], [8.11, 3.05, 0.77], [2.96, 10.72, 11.23], [4.21, 3.46, 10.96], [10.61, 0.16, 12.39], [7.79, 5.64, 12.43], [11.41, 5.18, 13.47], [14.24, 7.2, 1.32], [0.29, 7.1, 11.78], [14.09, 0.11, 6.38], [11.56, 10.45, 5.37], [1.34, 10.85, 7.98], [12.31, 6.05, 8.75], [4.18, 12.25, 1.43], [5.17, 0.02, 9.8], [5.32, 6.67, 1.8], [3.37, 0.51, 13.41], [0.23, 3.19, 1.2], [6.17, 9.05, 10.98], [7.71, 8.83, 5.75], [0.11, 13.01, 12.61], [3.21, 9.17, 3.69], [8.04, 12.8, 6.37], [11.08, 9.09, 11.28]], "Se": [[12.13, 7.67, 14.07], [7.22, 8.06, 13.13], [13.72, 4.9, 10.63], [9.43, 13.62, 1.13], [1.1, 10.43, 12.94], [12.42, 9.21, 3.16], [10.37, 4.72, 5.73], [8.89, 10.82, 4.47], [5.75, 4.24, 2.76], [9.17, 9.41, 9.53], [5.46, 8.06, 4.45], [8.74, 3.61, 9.02], [8.64, 7.37, 3.62], [11.94, 1.56, 6.39], [8.29, 1.91, 5.66], [9.21, 5.6, 0.64], [2.48, 8.71, 7.02], [12.62, 11.57, 0.37], [7.53, 0.42, 8.65], [10.84, 12.2, 7.3], [3.16, 5.31, 6.0], [8.2, 13.33, 11.82], [4.62, 8.31, 7.97], [4.68, 5.31, 13.8], [3.6, 9.74, 1.21], [2.44, 13.53, 11.25], [1.25, 5.77, 13.84], [9.73, 2.58, 12.97], [12.93, 8.5, 9.44], [14.25, 14.02, 8.91], [10.16, 6.02, 11.27], [2.5, 3.44, 2.45], [10.64, 0.7, 9.81], [6.14, 0.73, 1.53], [3.76, 1.98, 8.82], [12.15, 12.77, 4.05], [2.3, 2.74, 12.61], [2.76, 12.95, 3.53], [6.33, 11.54, 2.7], [5.2, 11.16, 12.47], [11.76, 11.62, 10.79], [10.85, 8.1, 6.5], [5.63, 14.05, 5.33], [3.77, 8.11, 11.91], [6.6, 5.54, 6.56], [13.25, 5.13, 2.52], [13.33, 1.47, 12.09], [0.03, 10.25, 5.82], [9.74, 2.56, 2.74], [6.69, 11.04, 7.54], [6.55, 6.3, 10.03], [2.85, 6.74, 2.83], [2.54, 6.68, 10.47], [1.2, 2.53, 5.8], [14.01, 5.92, 6.73], [13.4, 1.57, 3.04], [2.88, 12.85, 7.16], [1.14, 14.07, 0.51], [5.87, 1.61, 11.79], [9.19, 10.4, 14.08]]}}, "density": {"method": "The volume that VASP's r²SCAN+rVV10 gave after the learned potential's quench.", "known_error": "It was about 4% under the measured density in 32 chalcogenide glasses and films.", "g_per_cm3": 4.99}, "thermal_conductivity": {"method": "Calculated by the harmonic theory of Allen and Feldman, in r²SCAN+rVV10 without spin, by our plane-wave PAW DFT code. That relaxed the cell's atoms again at its volume, to 0.003 eV/Å, and found its force constants by perturbation theory, at 300 eV and Γ. They were interpolated to 4×4×4 wavevectors. The long-ranged forces of the Born charges are left out in this cell, where the filled and empty levels at that k-point, which may be a defect's, lie within 0.5 eV, and the levels there are smeared by 0.05 eV. A mode's diffusivity sums its couplings to the others by the heat flux, and we gave that sum's delta function a Gaussian's standard deviation of 0.36 meV, which is four spacings of the lower half of the modes. The modes have Bose–Einstein statistics, and the structure is frozen at every temperature. Anharmonicity, the long free paths of sound waves, any electrons' heat and a film's interfaces are left out.", "known_error": "It usually reads low, and it failed its check on changes. For about 35 chalcogenide glasses and films at room temperature, it gave a median of about 0.75 of the measured value, and 0.6 to 1.15 for eight in ten. Most bulk selenides read about 0.7, as did Ge₂Sb₂Te₅, the best-measured film, while one laboratory's films and two Te-rich glasses mostly read high. It followed the changes among bulk Ge–Ga–Se glasses, but among like tellurides it did worse than assuming none. Other temperatures are unchecked, and many such glasses soften or crystallise below 600 K.", "at_300_k_w_per_m_k": 0.167, "along_x_y_and_z_at_300_k_w_per_m_k": [0.178, 0.158, 0.167], "by_temperature_w_per_m_k": {"100 K": 0.152, "150 K": 0.161, "200 K": 0.165, "250 K": 0.166, "300 K": 0.167, "400 K": 0.169, "500 K": 0.169, "600 K": 0.169}}, "run_times": ["r²SCAN+rVV10 relaxation, perturbation theory and Allen–Feldman sums in our DFT code (98 atoms): 1,096 s on 16 vCPUs (AMD EPYC)."]}